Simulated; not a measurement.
{"formula": "Ta7Mo", "space_group": "C2/m", "property": "surface energy and work function", "of": {"face": "(0 0 1)", "terminations": ["Mo, with Ta at 0.78 Å beneath it as cut", "Ta, with Ta at 0.73 Å and Ta at 1.51 Å beneath it as cut"]}, "method": {"name": "r²SCAN on a slab", "program": "dft", "known_error": "In our r²SCAN tests, work functions were 0.2 eV too low on average and up to 0.7 (37 faces of 16 crystals), and five elements' mean surface energies within 21% of measurement; compounds' are untested."}, "notes": ["The surface stress is rough: in our test on one face of a metal, it went from 0.8 to 1.9 N/m with the mesh and the thickness.", "The cut breaks 30.6 Ta–Mo (2.75 to 3.35 Å) and 30.6 Ta–Ta (2.82 to 3.24 Å) bonds per nm², for the two new faces together.", "The slab's two sides differ, so its energy and stress are their means, and any pair of numbers is in the order of the terminations.", "The slab is bare and stoichiometric. A learned potential (PET-OMat) chose its cut and starting positions, from which r²SCAN relaxed it, with its middle held. A reconstruction may have been missed, and no other thickness was tried.", "The values leave out spin–orbit coupling."], "values": {"mean_surface_energy_J_per_m2": 2.98, "work_function_eV": [3.77, 3.68], "mean_tensile_surface_stress_averaged_over_directions_N_per_m": 2.3, "outer_atoms_move_out_from_slab_middle_A": [{"Mo": -0.25}, {"Ta": -0.19}]}, "structure": {"cell": {"a": 9.842, "b": 4.641, "c": 6.579, "beta": 109.48}, "sites": [["Ta", "2a", 0, 0, 0], ["Ta", "4i", 0.2402, 0, 0.3739], ["Ta", "4i", 0.2457, 0, 0.8694], ["Ta", "4i", 0.4983, 0, 0.256], ["Mo", "2c", 0, 0, 0.5]], "relaxed_in": "r²SCAN", "starting_structure": "a calculated one from the Alexandria database", "slab": {"atoms": 24, "thickness_A": 18.6, "surface_cell": {"a": 4.64, "b": 5.44, "gamma": 115.2}}}, "ground_state": {"method": "r²SCAN", "program": "dft", "energy_above_hull_meV_per_atom": 16, "magnetic_order": "none"}, "notes_on_the_results": {"notes": ["Another cut of this face gives 2.95 J/m²."]}, "run_times": {"this_property": ["The learned potential PET-OMat, first guess at the structure, which DFT may not use (8 atoms): 10 s on 4 vCPUs (AMD EPYC).", "The learned potential PET-OMat, screening and relaxations of candidate slabs, 3 runs (at most 112 atoms): from 20 s (1 face) to 1.9 min (17 faces) on 16 vCPUs, summing to 2.6 min.", "r²SCAN relaxation in a fixed cell, 4 runs (cell with vacuum): from 30 s (24 atoms, 64 k-points, 5 steps) to 2.7 min (48 atoms, 35 k-points, 6 steps) on 16 vCPUs, summing to 6.0 min.", "r²SCAN single point, 8 runs: from 32 s (8 atoms, 1,584 k-points) to 82 s (24 atoms, 144 k-points, cell with vacuum) on 16 vCPUs, summing to 8.3 min.", "Together these used 4.5 vCPU-hours.", "These runs were for 4 cuts of its faces together."]}}